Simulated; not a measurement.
{"formula": "CaMnO3", "space_group": "Cmcm", "property": "band gap", "method": {"name": "HSE06, without phonons or spin–orbit coupling", "program": "dft", "known_error": "In our tests on 44 magnetic insulators of 3d metals, HSE06 missed the measured gap, mostly an edge of absorption, by 0.7 eV on average, and was usually too wide."}, "notes": ["Whether the gap is direct is judged in the zone of the magnetic cell, which is twice as large as the crystal's primitive cell and folds its bands.", "The remaining notes are on the crystal's structure and ground state.", "r²SCAN+U can choose the wrong magnetic order, or give one to a crystal that really has none."], "caution": "The crystal's structure or ground state is in some doubt; see the notes after the results.", "values": {"band_gap_eV": 2.01, "gap_type": "direct", "least_direct_gap_eV": 2.01, "sizes_of_the_largest_moments_within_atomic_spheres_μB": {"Mn": 2.56}}, "measured": ["Measured on CaMnO3 (Pnma): band gap 1.55 eV (onset of optical conductivity).", "Measured on CaMnO3 (Pnma): optical gap 1.55 eV (at room temperature, from the onset of optical conductivity).", "Measured on CaMnO3 (perovskite, Pnma): ordered moment 2.7 μB (for Mn, 97% of Mn as Mn4+)."], "structure": {"cell": {"a": 7.403, "b": 7.466, "c": 7.461}, "sites": [["Ca", "4c", 0, 0.0133, 0.25], ["Ca", "4c", 0, 0.5148, 0.25], ["Mn", "8d", 0.25, 0.25, 0], ["O", "8e", 0.2088, 0, 0], ["O", "8f", 0, 0.2891, 0.0409], ["O", "8g", 0.208, 0.7483, 0.25]], "relaxed_in": "r²SCAN+U (U = 1.7 eV on Mn)", "starting_structure": "a calculated one from the Open Quantum Materials Database"}, "ground_state": {"method": "r²SCAN+U", "program": "dft", "energy_above_hull_meV_per_atom": 21, "band_gap_eV": 1.03, "magnetic_order": "antiferromagnetic"}, "notes_on_the_results": {"notes": ["The remaining notes are on the crystal's structure and ground state.", "Another structure of this formula, one from the Materials Project in space group Pnma, lies 9 meV per atom below the crystal."]}, "run_times": {"this_property": ["HSE06 single point with band energies (40 atoms, 3×3×3 k-mesh, bands at 6 k-points, spin-polarised): 78 s on 32 vCPUs (Intel Xeon)."]}}